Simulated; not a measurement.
{"material": "amorphous Ga₀.₉Ta₀.₁O₁.₆ on monolayer MoSe₂", "family": "amorphous insulators on monolayer channels", "design": {"channel": "MoSe2", "host": "Ga", "guest": "Ta", "share": 0.1, "nitrogen": 0}, "what": "one periodic stack of amorphous Ga₀.₉Ta₀.₁O₁.₆ and monolayer MoSe₂, with two interfaces", "formula": "Ga49Mo12Ta5H8O90Se24", "method": "A stack is periodic, with one perfect trigonal prismatic sheet of 12 formula units between the two faces of a film of the insulator. The film was melted and quenched alone by the learned potential PET-MAD, with every mass set to 25 u, and four hydrogens on each face, which extra anions balance (two H₂O in an oxide). Restraints kept it within 21 Å, the anions apart, and each hydrogen on an anion near its face. That potential, with D3's dispersion, laid the sheet on the film and set the stack's height. Then r²SCAN+rVV10 relaxed its atoms for up to about eight steps at Γ, and r²SCAN at one other k-point lined up the sheet and the film's middle by the potentials at their atoms. The insulator's edges are medians over 6 cells of the glass alone, which PET-MAD quenched and r²SCAN relaxed. They are from PBE0 with 1/ε∞ of exact exchange, in one snapshot of PET-MAD's zero-point and 300 K vibrations. The sheet is cut from the 2H crystal, as r²SCAN+rVV10 relaxes that. Its edges are the free sheet's in HSE06, each moved as spin–orbit coupling moves r²SCAN's. The code is our DFT code, but for the crystal, the spin–orbit shifts and the glass's ε∞, which are VASP's.", "check_against_measurements": {"summary": "This method failed its check, against 20 barriers for holes by photoemission on MoS₂ and WS₂ of one or more layers. A change of insulator was 1.31 eV off (root mean square), where 0.5 was allowed and predicting no change gives 1.28. The values were 1.0 eV off, and the worst, one each of TiO₂ and ZnO, 2.5 eV. Three changes of channel on silica were 0.95 eV off, against 0.57. Six conduction edges by internal photoemission were from 0.4 eV too low to 1.4 eV too high. These figures are from before hydrogen was tethered to the anions in the melt. The channel's gap, which the barrier for electrons subtracts, is unchecked, as are the density, the permittivity and the bonds.", "properties": {}}, "caveats": ["The barriers rest on the dipoles of the film's faces, which the potential and the assumed amount of hydrogen set, and the standard errors leave that out. The potential feels no long-range field, and nothing keeps a film unpolarised. So a stack's barriers are for the film's middle, between faces whose own can differ by 2 eV. An insulator that is grown on a sheet may meet it quite differently, and its screening of the sheet's gap isn't included.", "A stack has a gap if r²SCAN gives it over 0.3 eV at its one k-point. The others are averaged in, and the mean is unsound if they are the majority.", "By our own rule, a cell is partly crystallised if its cations' strongest Bragg peak is over half a perfect crystal's. Glassy ones have 0.15 to 0.4 of it, and some lie between.", "The hybrid's gaps of these glasses can miss those of real films by about 2 eV either way. Silica's is 9.9 eV against a measured 8.9 (Afanas'ev and Stesmans, 2000).", "The quick quench leaves defects in some films, such as molecules of water, or silicon with under four anions."], "this_stack": {"electron_barrier_ev": -0.439, "hole_barrier_ev": 3.639, "r2scan_gap_at_one_k_point_ev": 1.43}, "mean_of_all_stacks": {"electron_barrier_ev": 0.039, "hole_barrier_ev": 3.161, "percent_with_a_gap": 100.0}, "partly_crystallised": false, "strongest_bragg_peak_of_the_cations": 0.227, "closest_pair_across_without_hydrogen": {"atoms": "Se–O", "angstrom": 2.84}, "hydrogens_on_no_anion": 0, "oxygens_with_two_or_more_hydrogens": 1, "quench_ps": 15.0, "structure_from_learned_potential": {"lattice_angstrom": [[11.46, 0.0, 0.0], [-5.73, 9.924, 0.0], [0.0, 0.0, 24.433]], "sites_fractional": [["Mo", 0.1976, 0.685, 0.0701], ["Se", 0.8636, 0.3532, 0.001], ["Se", 0.8637, 0.3531, 0.1365], ["Mo", 0.3643, 0.0203, 0.0688], ["Se", 0.0333, 0.6856, 0.0022], ["Se", 0.0309, 0.6877, 0.1371], ["Mo", 0.1973, 0.189, 0.0674], ["Se", 0.8649, 0.8526, 0.0001], ["Se", 0.8641, 0.8528, 0.1357], ["Mo", 0.3629, 0.5182, 0.0688], ["Se", 0.0297, 0.1871, 0.0], ["Se", 0.0303, 0.1859, 0.1359], ["Mo", 0.5318, 0.852, 0.0686], ["Se", 0.197, 0.5199, 0.0012], ["Se", 0.1967, 0.5179, 0.1373], ["Mo", 0.5302, 0.3526, 0.0687], ["Se", 0.1979, 0.0209, 0.0009], ["Se", 0.1963, 0.0226, 0.1341], ["Mo", 0.6974, 0.6861, 0.0675], ["Se", 0.3658, 0.3543, 0.0003], ["Se", 0.3633, 0.3519, 0.1364], ["Mo", 0.8643, 0.0196, 0.0679], ["Se", 0.5286, 0.6844, 0.0007], ["Se", 0.5317, 0.6854, 0.1357], ["Mo", 0.6969, 0.1861, 0.0688], ["Se", 0.3637, 0.8512, 0.0028], ["Se", 0.3663, 0.8538, 0.1362], ["Mo", 0.8648, 0.5202, 0.0688], ["Se", 0.5304, 0.1859, 0.0007], ["Se", 0.5296, 0.1856, 0.1367], ["Mo", 0.031, 0.8528, 0.0682], ["Se", 0.6977, 0.5188, 0.0006], ["Se", 0.6975, 0.5211, 0.1358], ["Mo", 0.0308, 0.3529, 0.0686], ["Se", 0.6967, 0.0193, 0.0005], ["Se", 0.6981, 0.0195, 0.1363], ["Ga", 0.7783, 0.5088, 0.4991], ["O", 0.616, 0.1201, 0.6246], ["O", 0.0823, 0.0757, 0.4403], ["O", 0.1503, 0.1901, 0.3401], ["Ga", 0.884, 0.679, 0.7403], ["O", 0.8773, 0.115, 0.3563], ["Ga", 0.7037, 0.074, 0.3558], ["Ga", 0.2243, 0.1285, 0.6308], ["Ga", 0.9066, 0.8183, 0.3198], ["O", 0.3218, 0.046, 0.3694], ["Ga", 0.3544, 0.9374, 0.8313], ["Ga", 0.6359, 0.784, 0.3124], ["Ga", 0.3442, 0.8245, 0.6205], ["Ga", 0.8212, 0.846, 0.8532], ["Ga", 0.0451, 0.3039, 0.7213], ["O", 0.2098, 0.3336, 0.4426], ["O", 0.5412, 0.5242, 0.6324], ["O", 0.409, 0.3774, 0.5385], ["O", 0.8927, 0.9114, 0.5145], ["Ga", 0.7674, 0.2916, 0.7215], ["O", 0.1588, 0.1662, 0.5547], ["Ga", 0.0166, 0.3194, 0.5902], ["O", 0.3777, 0.8376, 0.7692], ["O", 0.3297, 0.8279, 0.3042], ["O", 0.0431, 0.3976, 0.6579], ["O", 0.144, 0.8701, 0.4611], ["O", 0.6679, 0.8898, 0.5863], ["Ga", 0.2762, 0.4893, 0.8202], ["Ga", 0.5156, 0.5363, 0.5008], ["O", 0.6825, 0.8162, 0.896], ["O", 0.6462, 0.5257, 0.4574], ["Ga", 0.5299, 0.2676, 0.7976], ["O", 0.4521, 0.8685, 0.8741], ["O", 0.4378, 0.1161, 0.8363], ["O", 0.9166, 0.6707, 0.4689], ["O", 0.8763, 0.3332, 0.5556], ["Ga", 0.3082, 0.0134, 0.4431], ["Ga", 0.7106, 0.8417, 0.5204], ["O", 0.2583, 0.3587, 0.8687], ["O", 0.5918, 0.6606, 0.3706], ["O", 0.876, 0.0098, 0.8138], ["O", 0.0046, 0.9121, 0.8517], ["O", 0.2101, 0.1648, 0.7959], ["O", 0.6292, 0.8965, 0.7829], ["Ga", 0.2522, 0.6126, 0.5491], ["O", 0.1802, 0.8693, 0.7934], ["Ga", 0.2991, 0.2854, 0.7338], ["Ga", 0.5554, 0.7979, 0.8482], ["Ga", 0.507, 0.9251, 0.4962], ["O", 0.4793, 0.6934, 0.2684], ["O", 0.6457, 0.3648, 0.2465], ["Ta", 0.7169, 0.5298, 0.642], ["O", 0.4208, 0.9397, 0.4339], ["O", 0.4628, 0.3851, 0.7725], ["O", 0.4058, 0.5908, 0.4701], ["Ga", 0.7155, 0.3321, 0.391], ["O", 0.5832, 0.8871, 0.3553], ["Ga", 0.7267, 0.0425, 0.6355], ["Ga", 0.7156, 0.2968, 0.5962], ["O", 0.1814, 0.4212, 0.5578], ["O", 0.8363, 0.3721, 0.3335], ["O", 0.9043, 0.1323, 0.5972], ["O", 0.3979, 0.613, 0.5951], ["Ta", 0.0438, 0.205, 0.3938], ["Ta", 0.5804, 0.7145, 0.6309], ["O", 0.9566, 0.8652, 0.7375], ["O", 0.2501, 0.9211, 0.2287], ["Ga", 0.8984, 0.8873, 0.6706], ["Ga", 0.3272, 0.6718, 0.3066], ["O", 0.3764, 0.8195, 0.5458], ["Ga", 0.4694, 0.1448, 0.6661], ["O", 0.2197, 0.396, 0.7518], ["Ta", 0.7936, 0.2294, 0.4867], ["Ga", 0.0571, 0.7843, 0.8549], ["O", 0.3579, 0.1583, 0.2709], ["O", 0.7063, 0.5485, 0.7229], ["O", 0.9104, 0.6634, 0.8978], ["Ga", 0.078, 0.6818, 0.45], ["O", 0.5366, 0.6655, 0.7114], ["O", 0.6287, 0.6708, 0.5463], ["Ga", 0.2267, 0.2133, 0.4861], ["O", 0.1661, 0.5958, 0.4798], ["O", 0.5791, 0.3318, 0.6258], ["Ga", 0.9842, 0.0425, 0.5661], ["O", 0.1765, 0.5233, 0.2846], ["Ga", 0.2338, 0.8251, 0.7304], ["Ga", 0.2283, 0.5043, 0.4318], ["O", 0.777, 0.1404, 0.7054], ["Ga", 0.3349, 0.4276, 0.5998], ["O", 0.3158, 0.9273, 0.6691], ["Ga", 0.492, 0.7949, 0.7353], ["O", 0.0729, 0.39, 0.3819], ["O", 0.6613, 0.0727, 0.5192], ["O", 0.078, 0.6409, 0.3769], ["O", 0.6907, 0.167, 0.4161], ["Ga", 0.0517, 0.5388, 0.7842], ["O", 0.3616, 0.1676, 0.4814], ["O", 0.8653, 0.8195, 0.397], ["O", 0.2223, 0.8616, 0.8945], ["O", 0.9998, 0.1249, 0.7255], ["O", 0.1734, 0.6619, 0.6066], ["O", 0.3361, 0.6418, 0.3806], ["O", 0.0776, 0.9143, 0.3006], ["O", 0.3642, 0.1145, 0.5962], ["Ga", 0.0287, 0.5617, 0.6573], ["O", 0.8145, 0.4061, 0.6597], ["O", 0.9351, 0.3645, 0.7597], ["O", 0.948, 0.6211, 0.7977], ["O", 0.5827, 0.3467, 0.3606], ["O", 0.4592, 0.6261, 0.8135], ["O", 0.316, 0.1467, 0.6988], ["O", 0.1339, 0.6383, 0.7202], ["O", 0.1674, 0.5574, 0.836], ["O", 0.574, 0.1013, 0.3174], ["O", 0.6884, 0.3828, 0.8314], ["O", 0.486, 0.8216, 0.6595], ["Ga", 0.503, 0.7246, 0.4139], ["O", 0.7637, 0.7275, 0.6375], ["Ga", 0.7978, 0.0206, 0.75], ["O", 0.8054, 0.6226, 0.3305], ["O", 0.5847, 0.2221, 0.7308], ["Ga", 0.4232, 0.958, 0.3527], ["Ta", 0.0306, 0.5062, 0.3259], ["Ga", 0.7283, 0.6322, 0.3959], ["Ga", 0.7882, 0.486, 0.2835], ["Ga", 0.0368, 0.0241, 0.7865], ["Ga", 0.2124, 0.0764, 0.3221], ["O", 0.9665, 0.5635, 0.2659], ["O", 0.7925, 0.5361, 0.5724], ["Ga", 0.7888, 0.5527, 0.849], ["Ga", 0.9845, 0.8812, 0.4552], ["O", 0.6411, 0.2984, 0.5239], ["O", 0.7905, 0.8455, 0.2789], ["Ga", 0.5367, 0.2432, 0.2974], ["O", 0.9281, 0.198, 0.4656], ["O", 0.2496, 0.301, 0.6527], ["O", 0.0419, 0.982, 0.6257], ["O", 0.7384, 0.6737, 0.8123], ["Ga", 0.5754, 0.5743, 0.768], ["O", 0.7544, 0.918, 0.6823], ["O", 0.6092, 0.8543, 0.465], ["O", 0.9296, 0.6529, 0.6687], ["Ga", 0.4686, 0.248, 0.5474], ["O", 0.8273, 0.408, 0.452], ["H", 0.4687, 0.6167, 0.2479], ["H", 0.1632, 0.896, 0.2461], ["H", 0.3337, 0.0762, 0.2473], ["H", 0.2849, 0.8771, 0.2542], ["H", 0.2196, 0.222, 0.8282], ["H", 0.1934, 0.3465, 0.8964], ["H", 0.4128, 0.842, 0.9102], ["H", 0.2277, 0.9351, 0.916]]}, "structure_after_r2scan": {"lattice_angstrom": [[11.46, 0.0, 0.0], [-5.73, 9.924, 0.0], [0.0, 0.0, 24.433]], "sites_fractional": [["Mo", 0.2196, 0.7106, 0.0717], ["Se", 0.8853, 0.3779, 0.0028], ["Se", 0.8855, 0.3773, 0.1393], ["Mo", 0.3865, 0.0452, 0.0705], ["Se", 0.0535, 0.7093, 0.0037], ["Se", 0.0525, 0.7117, 0.1391], ["Mo", 0.2196, 0.2136, 0.0695], ["Se", 0.8854, 0.8763, 0.0022], ["Se", 0.8871, 0.878, 0.1386], ["Mo", 0.3852, 0.5433, 0.0716], ["Se", 0.052, 0.2123, 0.002], ["Se", 0.0529, 0.211, 0.1383], ["Mo", 0.5549, 0.8781, 0.0711], ["Se", 0.2196, 0.5445, 0.0031], ["Se", 0.2183, 0.5434, 0.1397], ["Mo", 0.5528, 0.3775, 0.0713], ["Se", 0.2196, 0.0456, 0.0024], ["Se", 0.2184, 0.0477, 0.1367], ["Mo", 0.7199, 0.7108, 0.0708], ["Se", 0.3883, 0.3802, 0.0025], ["Se", 0.3852, 0.3763, 0.1393], ["Mo", 0.8864, 0.0441, 0.0702], ["Se", 0.5511, 0.7091, 0.0037], ["Se", 0.5532, 0.7106, 0.139], ["Mo", 0.7191, 0.2106, 0.071], ["Se", 0.3871, 0.8768, 0.0044], ["Se", 0.3887, 0.8789, 0.1385], ["Mo", 0.8861, 0.5444, 0.0712], ["Se", 0.5534, 0.2118, 0.0027], ["Se", 0.5516, 0.2096, 0.1389], ["Mo", 0.0525, 0.8773, 0.0702], ["Se", 0.7193, 0.5437, 0.0029], ["Se", 0.7199, 0.5449, 0.1393], ["Mo", 0.052, 0.3778, 0.0709], ["Se", 0.7194, 0.0443, 0.0024], ["Se", 0.7214, 0.0449, 0.1391], ["Ga", 0.7596, 0.4884, 0.4986], ["O", 0.6077, 0.1113, 0.624], ["O", 0.0852, 0.0814, 0.4394], ["O", 0.1461, 0.1874, 0.339], ["Ga", 0.8771, 0.6721, 0.7398], ["O", 0.8728, 0.1105, 0.356], ["Ga", 0.6956, 0.0587, 0.355], ["Ga", 0.2175, 0.123, 0.6298], ["Ga", 0.9015, 0.8117, 0.3196], ["O", 0.306, 0.0302, 0.3696], ["Ga", 0.3513, 0.9303, 0.8322], ["Ga", 0.6293, 0.7639, 0.315], ["Ga", 0.3391, 0.8171, 0.6204], ["Ga", 0.8177, 0.8395, 0.8524], ["Ga", 0.0411, 0.2994, 0.7203], ["O", 0.2061, 0.3345, 0.4419], ["O", 0.5364, 0.5177, 0.6304], ["O", 0.3984, 0.3703, 0.5373], ["O", 0.8873, 0.9087, 0.5137], ["Ga", 0.7615, 0.2855, 0.7209], ["O", 0.1523, 0.1622, 0.554], ["Ga", 0.0106, 0.315, 0.5893], ["O", 0.3743, 0.8319, 0.7691], ["O", 0.3266, 0.8169, 0.3033], ["O", 0.0376, 0.3929, 0.6569], ["O", 0.1276, 0.8608, 0.4621], ["O", 0.6621, 0.8836, 0.5861], ["Ga", 0.2724, 0.4846, 0.819], ["Ga", 0.5054, 0.5315, 0.5001], ["O", 0.6789, 0.8078, 0.8948], ["O", 0.6302, 0.5111, 0.4586], ["Ga", 0.5251, 0.262, 0.7967], ["O", 0.447, 0.8589, 0.8736], ["O", 0.4348, 0.1091, 0.8341], ["O", 0.8891, 0.6479, 0.4602], ["O", 0.8693, 0.3263, 0.5548], ["Ga", 0.2959, 0.0037, 0.4437], ["Ga", 0.7042, 0.837, 0.52], ["O", 0.2579, 0.3527, 0.8655], ["O", 0.5969, 0.6563, 0.3775], ["O", 0.8711, 0.0024, 0.8125], ["O", 0.0003, 0.9057, 0.8506], ["O", 0.204, 0.1588, 0.7947], ["O", 0.6255, 0.8883, 0.7818], ["Ga", 0.2488, 0.6099, 0.5466], ["O", 0.1763, 0.861, 0.7941], ["Ga", 0.2935, 0.2794, 0.7331], ["Ga", 0.5524, 0.7918, 0.8476], ["Ga", 0.5006, 0.9208, 0.4958], ["O", 0.473, 0.6619, 0.2729], ["O", 0.6393, 0.3603, 0.2486], ["Ta", 0.7117, 0.5225, 0.6404], ["O", 0.4101, 0.9314, 0.4343], ["O", 0.4576, 0.3783, 0.7711], ["O", 0.3941, 0.5909, 0.4734], ["Ga", 0.7089, 0.3175, 0.3897], ["O", 0.5773, 0.8735, 0.3555], ["Ga", 0.7202, 0.0358, 0.6355], ["Ga", 0.7079, 0.2871, 0.5956], ["O", 0.1753, 0.4178, 0.5568], ["O", 0.8323, 0.369, 0.3328], ["O", 0.8978, 0.1276, 0.5968], ["O", 0.3922, 0.6082, 0.5952], ["Ta", 0.0403, 0.2056, 0.3921], ["Ta", 0.5755, 0.7089, 0.6305], ["O", 0.9532, 0.859, 0.736], ["O", 0.2461, 0.9137, 0.2291], ["Ga", 0.8934, 0.8796, 0.6694], ["Ga", 0.3236, 0.6597, 0.3049], ["O", 0.3715, 0.8145, 0.5456], ["Ga", 0.4608, 0.1349, 0.6657], ["O", 0.2156, 0.3915, 0.7504], ["Ta", 0.7901, 0.2203, 0.4859], ["Ga", 0.0574, 0.7824, 0.8569], ["O", 0.3523, 0.1489, 0.2713], ["O", 0.7, 0.5415, 0.7209], ["O", 0.9115, 0.656, 0.8969], ["Ga", 0.0607, 0.6734, 0.4482], ["O", 0.5335, 0.6586, 0.71], ["O", 0.622, 0.6657, 0.5451], ["Ga", 0.2279, 0.2191, 0.4866], ["O", 0.154, 0.5921, 0.4787], ["O", 0.572, 0.3248, 0.6233], ["Ga", 0.9784, 0.0391, 0.5657], ["O", 0.1663, 0.5183, 0.2829], ["Ga", 0.2303, 0.8191, 0.7308], ["Ga", 0.2205, 0.5029, 0.4311], ["O", 0.7685, 0.1328, 0.705], ["Ga", 0.3277, 0.4235, 0.5995], ["O", 0.3134, 0.9221, 0.6693], ["Ga", 0.4863, 0.7858, 0.7355], ["O", 0.0666, 0.3884, 0.3813], ["O", 0.6555, 0.0665, 0.5195], ["O", 0.0766, 0.6413, 0.3758], ["O", 0.6875, 0.1539, 0.4159], ["Ga", 0.0468, 0.5332, 0.7829], ["O", 0.3526, 0.1585, 0.482], ["O", 0.8667, 0.8256, 0.3966], ["O", 0.223, 0.8659, 0.8954], ["O", 0.9945, 0.1205, 0.7245], ["O", 0.1689, 0.6567, 0.6054], ["O", 0.3338, 0.6311, 0.379], ["O", 0.0715, 0.9096, 0.2997], ["O", 0.3565, 0.1074, 0.5957], ["Ga", 0.0257, 0.558, 0.6561], ["O", 0.8064, 0.3974, 0.6584], ["O", 0.9301, 0.3584, 0.7582], ["O", 0.9407, 0.611, 0.7953], ["O", 0.5698, 0.3259, 0.363], ["O", 0.4553, 0.6212, 0.8112], ["O", 0.3085, 0.14, 0.6978], ["O", 0.1308, 0.6332, 0.7189], ["O", 0.164, 0.5529, 0.8342], ["O", 0.5659, 0.0895, 0.3184], ["O", 0.683, 0.3783, 0.83], ["O", 0.4813, 0.8154, 0.6594], ["Ga", 0.4985, 0.7191, 0.4143], ["O", 0.7584, 0.7209, 0.636], ["Ga", 0.7931, 0.0147, 0.7492], ["O", 0.8022, 0.6181, 0.3344], ["O", 0.5783, 0.2169, 0.7292], ["Ga", 0.4118, 0.9476, 0.3525], ["Ta", 0.024, 0.5074, 0.324], ["Ga", 0.7413, 0.6343, 0.4036], ["Ga", 0.78, 0.4851, 0.2845], ["Ga", 0.0319, 0.0173, 0.7858], ["Ga", 0.2055, 0.0715, 0.3212], ["O", 0.9588, 0.5673, 0.266], ["O", 0.7893, 0.5309, 0.5708], ["Ga", 0.7888, 0.5475, 0.8479], ["Ga", 0.9848, 0.8962, 0.4531], ["O", 0.6329, 0.2905, 0.5233], ["O", 0.7818, 0.8331, 0.2792], ["Ga", 0.5302, 0.2336, 0.2974], ["O", 0.9255, 0.1897, 0.4657], ["O", 0.2439, 0.2959, 0.652], ["O", 0.0361, 0.9762, 0.6245], ["O", 0.7364, 0.6675, 0.8104], ["Ga", 0.5714, 0.567, 0.7672], ["O", 0.751, 0.9123, 0.6815], ["O", 0.6029, 0.8506, 0.4651], ["O", 0.9235, 0.645, 0.6677], ["Ga", 0.4612, 0.2422, 0.5474], ["O", 0.8187, 0.394, 0.4515], ["H", 0.4852, 0.6677, 0.2333], ["H", 0.1576, 0.8877, 0.2451], ["H", 0.3269, 0.0661, 0.2475], ["H", 0.279, 0.8671, 0.2541], ["H", 0.2158, 0.2168, 0.8274], ["H", 0.2022, 0.3418, 0.8968], ["H", 0.4295, 0.854, 0.9127], ["H", 0.2314, 0.9414, 0.9168]]}, "definitions": "The barrier for holes is the channel's valence edge less the insulator's, and that for electrons is the insulator's conduction edge less the channel's. By our own rule, the glass's valence edge passes over one filled level for every 20 anions, which in oxides usually puts it 0.2 to 0.7 eV under the highest, and with nitrogen can put it further. Its conduction edge passes over up to as many empty levels that are spread over fewer than ten atoms.", "run_times": ["r²SCAN and HSE06 on the channel in our DFT code, 2 runs (3 to 12 atoms): 10 to 58 s each on 16 vCPUs (AMD EPYC).", "melt, quench and vibrations of the glass with PET-MAD, 6 runs (120 atoms): 2,611 to 5,065 s each on 4 vCPUs (AMD EPYC).", "r²SCAN relaxation of the glass in our DFT code, 6 runs (120 atoms): 136 to 478 s each on 16 vCPUs (AMD EPYC, Intel Xeon).", "levels of the glass in our DFT code, once with HSE06 and twice with dielectric-dependent PBE0, 6 runs (120 atoms): 366 to 683 s each on 16 vCPUs (AMD EPYC).", "melt and quench of the film with PET-MAD, 16 runs (152 atoms): 1,790 to 2,991 s each on 4 vCPUs (AMD EPYC).", "relaxation of the sheet on the film with PET-MAD and D3, 16 runs (188 atoms): 511 to 848 s each on 4 vCPUs (AMD EPYC).", "r²SCAN+rVV10 relaxation of the stack in our DFT code, 16 runs (188 atoms): 92 to 250 s each on 16 vCPUs (AMD EPYC, Intel Xeon)."]}